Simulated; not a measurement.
{"formula": "MgAg14Sb", "space_group": "Amm2", "property": "plasma frequency and Fermi velocity", "method": {"name": "r²SCAN", "program": "The DFT code and BoltzTraP2 26.3.1", "known_error": "In our tests on 28 metals, its plasma frequencies missed the measured ones by 13% in the median and were mostly too high, most of all in the magnets Fe and FeSn, at 1.7 and 2.6 times the measured."}, "notes": ["BoltzTraP2 interpolated the bands from 2288 irreducible k-points. The sums over the Fermi surface are at 300 K, without spin–orbit coupling. The plasma frequency is Drude's, unscreened. All electrons are taken to have one mean free path λ, which isn't calculated. Correlations that make electrons heavier are left out."], "values": {"plasma_frequency_eV": 5.02, "rms_fermi_velocity_1e5_m_per_s": 8.19, "resistivity_times_mean_free_path_1e-16_ohm_m2": 17.9, "lowest_plasma_frequency_eV": 4.56, "highest_plasma_frequency_eV": 5.78, "resistivity_times_mean_free_path_along_best_axis_1e-16_ohm_m2": 14.4, "resistivity_times_mean_free_path_along_worst_axis_1e-16_ohm_m2": 20.4}, "structure": {"cell": {"a": 9.571, "b": 5.878, "c": 10.169}, "sites": [["Mg", "2a", 0, 0, 0], ["Ag", "2b", 0.5, 0, 0.1663], ["Ag", "2b", 0.5, 0, 0.6659], ["Ag", "4c", 0.2523, 0, 0.8325], ["Ag", "4c", 0.255, 0, 0.33], ["Ag", "4d", 0, 0.2502, 0.2507], ["Ag", "4e", 0.5, 0.2501, 0.4152], ["Ag", "8f", 0.256, 0.2457, 0.0833], ["Sb", "2a", 0, 0, 0.5019]], "relaxed_in": "r²SCAN", "starting_structure": "a calculated one from the Alexandria database"}, "ground_state": {"method": "r²SCAN", "program": "dft", "energy_above_hull_meV_per_atom": 46, "magnetic_order": "none"}, "notes_on_the_results": {"notes": ["The plasma frequency is 5.78 eV along a, 4.63 along b and 4.56 along c, with a root mean square of 5.02. On their own k-mesh, these sums have 0.26 states per eV and atom at the Fermi level.", "The resistivity times λ is 14.4 × 10⁻¹⁶ Ω m² along a, 20.1 along b and 20.4 along c, with a harmonic mean of 17.9."]}, "run_times": {"this_property": ["r²SCAN single point with band energies, 14 runs (16 atoms, 180 k-points): from 25 s (bands at 60 k-points) to 3.0 min (bands at 458 k-points) on 16 vCPUs, summing to 23 min.", "BoltzTraP2, band interpolation and Boltzmann transport, 5 runs (16 atoms, 7 bands): from 5 s (60 irreducible k-points) to 37 s (2,288 irreducible k-points) on 4 vCPUs (AMD EPYC), summing to 73 s.", "Together these used 6.3 vCPU-hours."]}}